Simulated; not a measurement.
{"formula": "ScIn2Sn", "space_group": "P4/mmm", "property": "optical response and colour of a metal", "method": {"name": "r²SCAN", "program": "dft", "known_error": "In our tests on 21 metals, its reflectance near 633 nm missed the measured one by 4 percentage points in the median, but by 19 to 28 in copper, TiN and AuAl₂, and in an earlier test by 38 in VN."}, "notes": ["The spectrum is that of independent particles, without local fields or spin–orbit coupling. The free electrons' damping isn't calculated, but taken as 0.1 eV. The transitions between bands are smeared by 0.1 eV, and their lifetimes, which would smooth peaks and dips, are left out.", "A reflectance is a flat surface's at normal incidence, and the colour is that of its mirror reflection in daylight. They and ε are means over polarisations. The film is free-standing and has that mean ε, and the sunlight is AM1.5G. The sphere is far smaller than the wavelength, and a value for a range is a mean over photon energy.", "The lowest plasmon is taken as the first energy at which ε₁ rises through zero with an ε₂ under 2, or under 5 if that zero is sharp. The strongest peak of energy loss can lie far higher. Over 8 eV ε₁ often grazes zero, so the plasmon can be many eV wide, and another zero could have counted. Its energy hasn't been tested against measurement.", "The remaining notes are on the crystal's structure and ground state.", "r²SCAN puts grey tin, the reference for Sn, about 0.1 eV per atom too far below white tin, the metal (against the real difference in Mehl et al., arXiv:2010.07168). So a metal's formation energy can be about 0.1 eV too high for each Sn atom, as our fit to measured intermetallics also finds, with a wide scatter. That changes its energy above the hull only where elemental Sn is a competing phase."], "structure": {"cell": {"a": 4.402, "c": 4.799}, "sites": [["Sc", "1a", 0, 0, 0], ["In", "2e", 0, 0.5, 0.5], ["Sn", "1c", 0.5, 0.5, 0]], "relaxed_in": "r²SCAN", "starting_structure": "a calculated one, made by putting other elements into a structure from the Materials Project or the Crystallography Open Database and relaxing it with the learned potential PET-OMat"}, "values": {"unscreened_plasma_energy_of_free_electrons_eV": 6.25, "polarisation_of_plasmon_and_onset": "none, as they are those of the mean ε", "lowest_plasmon_eV": 12.88, "interband_onset_eV": null, "reflectance_percent": {"450 nm": 63, "550 nm": 68, "633 nm": 69, "650 nm": 69}, "permittivity_at_633_nm": {"ε1": -14, "ε2": 27}, "interband_ε2": {"0.5 eV": 98, "0.75 eV": 65, "1 eV": 47, "1.25 eV": 34, "1.5 eV": 31, "2 eV": 26, "3 eV": 15, "5 eV": 6.8}, "plasmonic_quality_−ε1/ε2_at_633_nm": 0.52, "colour_CIELAB": {"L*": 86, "a*": 0, "b*": 4, "C*": 4}, "sunlight_absorbed_by_an_opaque_piece_percent": 28, "daylight_through_a_10_nm_film_percent": 18, "width_of_hyperbolic_range_eV": 0.0, "absorption_of_a_small_sphere_in_water_um2_per_um3": {"400 to 700 nm": 13, "700 to 1350 nm": 3.4}, "mean_interband_ε2_from_800_to_2500_nm": 52}, "ground_state": {"method": "r²SCAN", "program": "dft", "energy_above_hull_meV_per_atom": 38, "magnetic_order": "none"}, "notes_on_the_results": {"notes": ["The free electrons' plasma energy is 6.25 eV (6.2 across c and 6.3 along c). With the transitions between bands, the lowest plasmon lies at 12.88 eV, where the mean ε₁ rises through zero and ε₂, with the free electrons' part, is 0.15.", "The mean ε₂ of the transitions between bands is already over 1 at 0.3 eV, the lowest energy that is looked at, so no onset is given. A clear window, in which it stays under 1 just above the plasmon, is looked for only where the plasmon lies under 5 eV.", "At 633 nm, depending on the polarisation, it reflects 67% across c and 74% along c, a contrast of 7 points.", "The absorption of a small sphere of it in water has no strong, clear peak between 0.5 and 5 eV, but rises to 53 μm² per μm³ by 5 eV. The sphere's plasmon needs ε₁ near −3.5 and a small ε₂."]}, "run_times": {"this_property": ["r²SCAN single point with independent-particle optics (4 atoms, 588 k-points, 32 empty bands, k·p interpolation between the k-points): 2.1 min on 4 vCPUs (AMD EPYC)."]}}